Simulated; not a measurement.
{"formula": "Ta5V5Ga6", "space_group": "Pm", "property": "magnetic moments under pressure", "method": {"name": "r²SCAN, from cells of slightly less and more volume with the shape and atoms relaxed, at 0 K", "program": "dft", "known_error": "In our tests of r²SCAN on three strongly magnetic metals, the net moment's fall with pressure was within 12% of the measured one in two of them, but three times too small in YFe₂, and in 29 crystals whose d ln m/d ln V was 1 or more, another meta-GGA found no magnetic order in half, and typically differed by a factor of two in the rest."}, "notes": ["The values leave out spin–orbit coupling.", "The remaining notes are on the crystal's structure and ground state.", "r²SCAN can give a metal moments that are too large, or that the real one lacks, and can choose the wrong order."], "caution": "Some of these results are doubtful; see the notes after them.", "values": {"hydrostatic_bulk_modulus_GPa": 176}, "structure": {"cell": {"a": 7.323, "b": 4.978, "c": 7.596, "beta": 118.59}, "sites": [["Ta", "1a", 0, 0, 0], ["Ta", "1a", 0.2115, 0, 0.7573], ["Ta", "1a", 0.4568, 0, 0.2455], ["Ta", "1b", 0.1973, 0.5, 0.2493], ["Ta", "1b", 0.4059, 0.5, 0.0005], ["V", "1b", 0.9462, 0.5, 0.7517], ["V", "2c", 0.5335, 0.2499, 0.6671], ["V", "2c", 0.8675, 0.2493, 0.3276], ["Ga", "1a", 0.2044, 0, 0.4027], ["Ga", "1a", 0.6203, 0, 0.9988], ["Ga", "1a", 0.8042, 0, 0.5991], ["Ga", "1b", 0.1933, 0.5, 0.6001], ["Ga", "1b", 0.6088, 0.5, 0.408], ["Ga", "1b", 0.7907, 0.5, 0.995]], "relaxed_in": "r²SCAN", "starting_structure": "a guess, made by putting other elements into another crystal's structure, and relaxing or resizing it with learned potentials"}, "ground_state": {"method": "r²SCAN", "program": "dft", "energy_above_hull_meV_per_atom": 15, "magnetic_order": "antiferromagnetic"}, "notes_on_the_results": {"notes": ["With 2% less and more volume (steps of 0.02 in ln V), and the shape and atoms relaxed, in the same magnetic order, the pressure changes by +3.71 and −3.35 GPa, which is a bulk modulus of 176 GPa. Each 1% of volume changes a by 0.32%, b by 0.37% and c by 0.32%, and the angles too.", "The integral of the spin density's size, which is 0.21 μB per atom, changes by −17.53% when squeezed and by +21.11% when stretched, so d ln m/d ln V is 9.66.", "Its elastic constants didn't settle whether the structure is mechanically stable, and these results are for it with its symmetry kept.", "The remaining notes are on the crystal's structure and ground state.", "The crystal's relaxation began in space group Amm2 with 16 atoms in the primitive cell, and didn't keep that symmetry."]}, "run_times": {"this_property": ["r²SCAN relaxation in a fixed cell, 7 runs (32 atoms, 180 k-points, spin-polarised): from 4.9 min (5 steps) to 16 min (4 steps) on 16 vCPUs, summing to 72 min."]}}